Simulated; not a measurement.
{"formula": "AlAs", "space_group": "F-43m", "property": "a dopant's or impurity's charge states, levels and formation energy", "of": {"defect": "I on As's site"}, "series": ["Guests on As's site in AlAs (F-43m)", "I on As's site in different crystals"], "results": {"r²SCAN": {"method": {"name": "r²SCAN supercell at one k-point, searched from several starting structures in PBEsol, corrected for its size, and set against HSE06's band edges, with the energies of the states that are stable or nearly so from a larger supercell of 128 atoms", "program": "VASP 6.6.1 for the supercells and the alignment of the band edges, and our DFT code for the host's permittivities, gap in HSE06 and competing phases, with our own scripts for the search, the relaxations and the size correction", "known_error": "As it's run here, against 16 measured levels of s and p elements on a site (12 in Si or Ge), this method was 0.09 eV off on average, or 7% of the gap (34% at worst), where guessing mid-gap is 31% off. That passed our mark. It gave no value for 2 more. The tests of the method as it's run here weren't blind: the calculation, and our rules for which values count, were refined after results on those cases had been seen, though nothing was fitted to them. Formation energies were checked only for 8 interstitial 3d metals in Si, and were 0.43 eV (16%) from measured ones on average, and mostly too low.", "formation_energies": "They are VASP's, all lowered by 0.02 eV, which is our DFT code's difference from it on single points at a charge of +2, each with its own elements. That is because VASP's PAW files here are lighter."}, "values": {"host_band_gap_in_HSE06_eV": 2.09, "stable_charges": [2, 1, 0], "further_charges_may_be_stable": true, "transition_levels": [{"charges": "+2/+1", "above_valence_band_eV": 1.64, "below_conduction_band_eV": 0.45}, {"charges": "+1/0", "above_valence_band_eV": 1.82, "below_conduction_band_eV": 0.27}], "formation_energy_with_fermi_level_at_valence_band_top_eV": {"+2": -0.33, "+1": 1.31, "0": 3.13}, "formation_energy_with_fermi_level_in_mid_gap_eV": 1.76, "growth_for_these_energies": {"favours_the_defect": "most", "chemical_potentials_from_elements_at_0_K_eV": {"I": -1.06, "As": -1.25}, "in_equilibrium_with": ["elemental Al", "I₂ gas at 1000 K and 1 bar"]}, "unpaired_electrons": {"+2": 0, "+1": 1, "0": 0}, "capture_of_a_carrier": {"charge_before": 1, "captures": "hole", "zero_phonon_line_eV": 1.64, "relaxation_energy_eV": 0.57, "mean_phonon_energy_meV": 25, "huang_rhys_factor": 22.8, "classical_barrier_to_nonradiative_capture_eV": 0.5, "emission_peak_if_radiative_eV": 1.07, "emission_width_at_300_K_eV": 0.42}}, "bader_charges": {"method": "Bader's partition of r²SCAN's density in our DFT code, on VASP's structures and spins, in units of e. They are usually much smaller than formal charges.", "by_the_cell's_charge": {"+2": {"guest": -0.85, "atom_that_it_replaces": -2.11, "nearest_neighbours": [{"element": "Al", "count": 4, "mean_charge": 2.09, "in_the_perfect_crystal": 2.11}]}, "+1": {"guest": -0.83, "atom_that_it_replaces": -2.11, "nearest_neighbours": [{"element": "Al", "count": 3, "mean_charge": 2.09, "in_the_perfect_crystal": 2.11}]}, "0": {"guest": -0.84, "atom_that_it_replaces": -2.11, "nearest_neighbours": [{"element": "Al", "count": 3, "mean_charge": 2.08, "in_the_perfect_crystal": 2.11}]}}}, "second_code": {"method": "Our DFT code repeated the stable states in r²SCAN as single points on VASP's structures and spins, with its own PAW files and its own energies of the elements. It then searched each for a lower electronic state, with the spin free and the atoms held. The structures, the band edges, any change in a larger supercell and any hydrogen-like estimate are taken from the first calculation, so those aren't checked.", "levels_above_valence_band": {"(+2/+1)": {"VASP_eV": 1.64, "dft_eV": 1.65, "difference_as_percent_of_the_gap": 0.4}, "(+1/0)": {"VASP_eV": 1.82, "dft_eV": 1.83, "difference_as_percent_of_the_gap": 0.3}}, "formation_energy_from_the_elements_in_mid_gap": {"VASP_eV": 1.97, "dft_eV": 1.95, "difference_as_percent": -1.2}, "search_by_charge": {"+2": "It found no state more than 0.05 eV lower.", "+1": "It found no state more than 0.05 eV lower.", "0": "It found no state more than 0.05 eV lower."}}, "g0w0": {"method": "Our DFT code ran G₀W₀ from r²SCAN, without spin–orbit coupling, on the host's own cell, with a k-mesh of 4×4×4, and on the defect's closed shells, with the supercell's 54 sites and one k-point. A closed shell's quasiparticle gives the level with the atoms held, and our own code corrects that for the cell's size, taking its charge as a point. VASP's energy of the relaxation that follows is added where an electron leaves, and subtracted where one arrives. A level that takes several electrons at once is the mean of its steps. These levels weren't converged in the cell's size or checked against measurements, and a d or f level can depend strongly on the functional from which G₀W₀ starts.", "host's_gap_eV": 2.4, "levels": {"(+2/+1)": {"r²SCAN's_level_as_percent_of_HSE06's_gap": 79, "G₀W₀'s_level_above_its_valence_band_eV": 1.81, "as_percent_of_its_gap": 75, "steps": [{"from_charge": 2, "to_charge": 1, "G₀W₀'s_level_with_the_atoms_held_eV": 2.01, "r²SCAN's_relaxation_energy_eV": 0.26, "change_in_a_larger_supercell_eV": 0.05}]}, "(+1/0)": {"r²SCAN's_level_as_percent_of_HSE06's_gap": 87, "G₀W₀'s_level_above_its_valence_band_eV": 1.91, "as_percent_of_its_gap": 79, "steps": [{"from_charge": 0, "to_charge": 1, "G₀W₀'s_level_with_the_atoms_held_eV": 1.56, "r²SCAN's_relaxation_energy_eV": 0.3, "change_in_a_larger_supercell_eV": 0.04}]}}}}, "HSE06": {"method": {"name": "HSE06 supercell at one k-point, with the atoms relaxed from where r²SCAN left them after a search in PBEsol, and corrected for its size, with r²SCAN's changes of energy in a larger supercell of 128 atoms", "program": "Our DFT code, after the semilocal runs in VASP 6.6.1, with our own scripts for the search, the relaxations and the size correction", "known_error": "As it's run here, against 18 measured levels of s and p elements on a site (13 in Si or Ge), this method was 0.08 eV off on average, or 9% of the gap (36% at worst), and mostly too high, where guessing mid-gap is 32% off. That passed our mark. The tests of the method as it's run here weren't blind: the calculation, and our rules for which values count, were refined after results on those cases had been seen, though nothing was fitted to them."}, "values": {"host_band_gap_eV": 2.09, "stable_charges": [2, 1, 0], "further_charges_may_be_stable": true, "transition_levels": [{"charges": "+2/+1", "above_valence_band_eV": 1.7, "below_conduction_band_eV": 0.39}, {"charges": "+1/0", "above_valence_band_eV": 1.79, "below_conduction_band_eV": 0.3}], "capture_of_a_carrier": {"charge_before": 1, "captures": "hole", "zero_phonon_line_eV": 1.7, "relaxation_energy_eV": 0.56, "mean_phonon_energy_meV": 25, "huang_rhys_factor": 22.8, "classical_barrier_to_nonradiative_capture_eV": 0.58, "emission_peak_if_radiative_eV": 1.14, "emission_width_at_300_K_eV": 0.41}}}, "DD-RSH-CAM": {"method": {"name": "DD-RSH-CAM supercell at one k-point, with the atoms relaxed from where r²SCAN left them after a search in PBEsol, and corrected for its size, with r²SCAN's changes of energy in a larger supercell of 128 atoms", "program": "Our DFT code, after the semilocal runs in VASP 6.6.1, with our own scripts for the search, the relaxations and the size correction", "known_error": "As it's run here, against 16 measured levels of s and p elements on a site (13 in Si or Ge), this method was 0.10 eV off on average, or 10% of the gap (42% at worst), and mostly too high, where guessing mid-gap is 31% off. That passed our mark. It gave no value for 2 more. The tests of the method as it's run here weren't blind: the calculation, and our rules for which values count, were refined after results on those cases had been seen, though nothing was fitted to them."}, "values": {"host_band_gap_eV": 2.23, "stable_charges": [2, 1, 0], "further_charges_may_be_stable": true, "transition_levels": [{"charges": "+2/+1", "above_valence_band_eV": 1.77, "below_conduction_band_eV": 0.47}, {"charges": "+1/0", "above_valence_band_eV": 1.85, "below_conduction_band_eV": 0.38}], "capture_of_a_carrier": {"charge_before": 1, "captures": "hole", "zero_phonon_line_eV": 1.77, "relaxation_energy_eV": 0.55, "mean_phonon_energy_meV": 24, "huang_rhys_factor": 22.7, "classical_barrier_to_nonradiative_capture_eV": 0.68, "emission_peak_if_radiative_eV": 1.22, "emission_width_at_300_K_eV": 0.41}}}}, "agreement": "The functionals r²SCAN, HSE06 and DD-RSH-CAM agree that this defect can turn positive (a donor level), and that it is stable at a charge of +2, +1 and 0. A level counts here however deep it is, and needn't dope the crystal. Further charges may be stable in each. Of the levels that can be compared, (+1/0) differs most: r²SCAN, HSE06 and DD-RSH-CAM put it 87%, 86% and 83% of the way up their gaps, and differ by 4% of the gap. These results aren't independent: the hybrids start from r²SCAN's structures and spins, or from each other's, and try no other charge, and r²SCAN takes HSE06's band edges.", "formation_energy_from_the_elements_in_mid_gap": {"about": "The guest comes from its element at 0 K, and any atom that it replaces returns to its own, so no compound limits their chemical potentials. The Fermi level is in the middle of HSE06's gap, and each method has its own lowest charge there. The elements have r²SCAN's structures and magnetic orders in each method, but for weak moments and moves worth under 0.05 eV, and any change that r²SCAN found in a larger supercell is added in each. Unless it's noted otherwise, the r²SCAN and rev-vdW-DF2 values are VASP's, shifted by our DFT code's difference from it on single points in r²SCAN. The HSE06 value comes from the same code and supercells as its levels, with no dispersion forces. The rev-vdW-DF2 value comes from single points in VASP on r²SCAN's structures and spins, at each charge within 0.5 eV of the lowest in r²SCAN. HSE06's and rev-vdW-DF2's formation energies haven't been checked against measurements.", "r²SCAN": {"program": "VASP, shifted towards our DFT code", "charge": 2, "energy_eV": 1.95}, "HSE06": {"program": "our DFT code", "charge": 2, "energy_eV": 1.88, "by_charge_with_fermi_level_at_valence_band_top_eV": {"+2": -0.21, "+1": 1.49, "0": 3.28}}, "rev-vdW-DF2": {"program": "VASP, shifted towards our DFT code", "charge": 2, "energy_eV": 1.87}, "agreement": {"on_the_sign": "they agree", "spread_eV": 0.08, "spread_as_percent_of_the_mean_size": 4}}, "explaining_quantities": {"about": "These are for the first supercell, and the charges that came out stable, except those whose energy is only an estimate. Each functional relaxes from the last one's structure, and stops once it's predicted to gain under 8 meV more (16 in r²SCAN, after its first step), so distances may be a few hundredths of an Å off its own minimum, or still the last one's. One k-point can split bonds that should be equal, by as much as 6% for a soft centre in a narrow gap, and so a splitting of that size doesn't show a real distortion. A guest's move off its site may be false too. Orbitals are Kohn–Sham ones at the supercell's one k-point, which misses the band edges, and count from that functional's own valence-band top with no correction for the cell's charge, so they aren't transition levels. The nearest atoms needn't all be bonded.", "host_band_edges_on_r²SCAN's_structure_with_the_mean_potentials_aligned": {"r²SCAN": {"valence_band_top_eV": 0.0, "conduction_band_bottom_eV": 1.81}, "HSE06": {"valence_band_top_eV": -0.24, "conduction_band_bottom_eV": 1.85}}, "host_static_permittivity_in_r²SCAN_principal_values": [10.2, 10.2, 10.2], "r²SCAN": {"moments_and_shares": "within VASP's atomic spheres", "nearest_atoms_of_the_replaced_atom_Å": {"Al": [2.46, 2.46, 2.46, 2.46]}, "by_charge": {"+2": {"nearest_atoms_Å": {"Al": [2.81, 2.81, 2.84, 2.84]}, "guest_off_its_site_Å": 0.02, "largest_move_of_a_host_atom_Å": 0.37, "the_cell's_moment_μB": 0, "highest_filled_orbital": {"eV": -0.22, "percent_on_the_guest": 1}, "lowest_empty_orbital": {"eV": 2.02, "percent_on_the_guest": 8}}, "+1": {"nearest_atoms_Å": {"Al": [2.78, 2.78, 2.78, 3.43]}, "guest_off_its_site_Å": 0.1, "largest_move_of_a_host_atom_Å": 1.07, "the_cell's_moment_μB": 1, "moment_on_the_guest_μB": 0.0, "highest_filled_orbital": {"eV": 1.21, "percent_on_the_guest": 2}, "lowest_empty_orbital": {"eV": 2.0, "percent_on_the_guest": 4}}, "0": {"nearest_atoms_Å": {"Al": [2.77, 2.77, 2.78, 3.74]}, "guest_off_its_site_Å": 0.08, "largest_move_of_a_host_atom_Å": 1.36, "the_cell's_moment_μB": 0, "highest_filled_orbital": {"eV": 1.3, "percent_on_the_guest": 1}, "lowest_empty_orbital": {"eV": 2.25, "percent_on_the_guest": 7}}}}, "HSE06": {"moments_and_shares": "Hirshfeld's and Voronoi's, in our DFT code", "nearest_atoms_of_the_replaced_atom_Å": {"Al": [2.46, 2.46, 2.46, 2.46]}, "by_charge": {"+2": {"nearest_atoms_Å": {"Al": [2.82, 2.82, 2.85, 2.85]}, "guest_off_its_site_Å": 0.02, "largest_move_of_a_host_atom_Å": 0.38, "the_cell's_moment_μB": 0, "highest_filled_orbital": {"eV": -0.28, "percent_on_the_guest": 1}, "lowest_empty_orbital": {"eV": 2.35, "percent_on_the_guest": 3}}, "+1": {"nearest_atoms_Å": {"Al": [2.77, 2.78, 2.78, 3.38]}, "guest_off_its_site_Å": 0.14, "largest_move_of_a_host_atom_Å": 1.06, "the_cell's_moment_μB": 1, "moment_on_the_guest_μB": 0.01, "highest_filled_orbital": {"eV": 1.37, "percent_on_the_guest": 1}, "lowest_empty_orbital": {"eV": 2.31, "percent_on_the_guest": 2}}, "0": {"nearest_atoms_Å": {"Al": [2.77, 2.78, 2.78, 3.68]}, "guest_off_its_site_Å": 0.12, "largest_move_of_a_host_atom_Å": 1.34, "the_cell's_moment_μB": 0, "highest_filled_orbital": {"eV": 1.39, "percent_on_the_guest": 1}, "lowest_empty_orbital": {"eV": 2.57, "percent_on_the_guest": 3}}}}, "DD-RSH-CAM": {"moments_and_shares": "Hirshfeld's and Voronoi's, in our DFT code", "nearest_atoms_of_the_replaced_atom_Å": {"Al": [2.46, 2.46, 2.46, 2.46]}, "by_charge": {"+2": {"nearest_atoms_Å": {"Al": [2.81, 2.82, 2.84, 2.84]}, "guest_off_its_site_Å": 0.02, "largest_move_of_a_host_atom_Å": 0.37, "the_cell's_moment_μB": 0, "highest_filled_orbital": {"eV": -0.28, "percent_on_the_guest": 1}, "lowest_empty_orbital": {"eV": 2.5, "percent_on_the_guest": 3}}, "+1": {"nearest_atoms_Å": {"Al": [2.77, 2.78, 2.78, 3.37]}, "guest_off_its_site_Å": 0.14, "largest_move_of_a_host_atom_Å": 1.05, "the_cell's_moment_μB": 1, "moment_on_the_guest_μB": 0.01, "highest_filled_orbital": {"eV": 1.37, "percent_on_the_guest": 1}, "lowest_empty_orbital": {"eV": 2.45, "percent_on_the_guest": 2}}, "0": {"nearest_atoms_Å": {"Al": [2.77, 2.77, 2.78, 3.67]}, "guest_off_its_site_Å": 0.13, "largest_move_of_a_host_atom_Å": 1.34, "the_cell's_moment_μB": 0, "highest_filled_orbital": {"eV": 1.39, "percent_on_the_guest": 1}, "lowest_empty_orbital": {"eV": 2.71, "percent_on_the_guest": 3}}}}}, "structure": {"host": {"relaxed_in": "r²SCAN", "relaxed_by": "our DFT code", "cell": {"a": 5.679}, "sites": [["Al", "4a", 0, 0, 0], ["As", "4c", 0.25, 0.25, 0.25]], "starting_structure": "a measured one from the Crystallography Open Database"}, "defect_in_r²SCAN": {"supercell_vectors_Å": [[-8.518, 0.0, 8.518], [0.0, 8.518, 8.518], [-8.518, 8.518, 0.0]], "the_16_nearest_atoms_from_the_guest_by_charge_Å": {"+2": [["Al", 1.63, -1.61, 1.63], ["Al", -1.63, -1.6, -1.64], ["Al", 1.62, 1.66, -1.63], ["Al", -1.63, 1.67, 1.62], ["As", -0.03, -2.84, 2.86], ["As", 2.86, -2.84, -0.03], ["As", -2.86, -2.83, 0.02], ["As", 0.02, -2.83, -2.87], ["As", -2.86, 0.0, 2.85], ["As", 2.85, 0.0, -2.86], ["As", 2.86, 0.06, 2.86], ["As", 0.03, 2.88, 2.86], ["As", 2.86, 2.88, 0.03], ["As", -2.87, 0.06, -2.87], ["As", -2.87, 2.89, -0.05], ["As", -0.04, 2.89, -2.87]], "+1": [["Al", 1.65, -1.52, 1.65], ["Al", 1.63, 1.66, -1.53], ["Al", -1.53, 1.66, 1.63], ["Al", -1.98, -1.98, -1.98], ["As", -2.81, 0.14, -2.81], ["As", 0.11, -2.81, -2.84], ["As", -2.84, -2.81, 0.11], ["As", 2.9, -2.79, 0.03], ["As", 0.03, -2.8, 2.9], ["As", -2.81, 0.05, 2.91], ["As", 2.9, 0.05, -2.81], ["As", -2.81, 2.92, 0.02], ["As", 0.02, 2.92, -2.81], ["As", 2.9, 2.91, 0.08], ["As", 0.08, 2.91, 2.91], ["As", 2.93, 0.06, 2.94]], "0": [["Al", 1.61, 1.65, -1.53], ["Al", -1.52, 1.65, 1.62], ["Al", 1.65, -1.5, 1.66], ["Al", -2.16, -2.16, -2.16], ["As", -2.77, 0.15, -2.77], ["As", 0.1, -2.79, -2.84], ["As", -2.84, -2.79, 0.11], ["As", 2.88, -2.79, 0.02], ["As", 0.02, -2.79, 2.88], ["As", 2.89, 0.05, -2.82], ["As", -2.82, 0.05, 2.89], ["As", -2.83, 2.91, 0.01], ["As", 0.01, 2.91, -2.83], ["As", 2.9, 2.91, 0.07], ["As", 0.07, 2.91, 2.91], ["As", 2.98, 0.01, 2.99]]}}}, "notes": {"on all the methods": ["Charges from +2 to 0 were calculated, in a supercell of 54 atoms whose images lie 12.0 Å apart. There, at one mean-value k-point, away from Γ, VASP relaxed 42 defect structures with PBEsol, and then, with r²SCAN, the best at each charge that the defect held. A relaxation stops, often at its first step in the second functional, once it is predicted to gain under 4 meV more in the first or 8 meV in the second (16 after its first step), and that gain is counted. One that runs out of steps may have up to 50 meV left. The size correction (after Kumagai and Oba) uses a static permittivity of 10.3. Of the structures in PBEsol, 28 began from random distortions, at charges of +2, +1 and 0. Where PBEsol left other forms near the best there, the lowest few were relaxed in r²SCAN too. Last, two in PBEsol began from the best structure of a nearby charge. That stage found no clearly lower state that is counted. Since the first supercell's size can decide between close structures, one more of them, at a charge of +1, was relaxed in r²SCAN in a larger one too. No clearly lower state came of that.", "No run was made at a negative charge, since the search stops where PBEsol shows no level of the defect's own for more electrons, so such a state isn't ruled out.", "Only the nearest neighbours are listed, so longer bonds may be left out.", "Every value leaves out spin–orbit coupling, which in r²SCAN narrows the host's gap by 0.09 eV (5%).", "The host was relaxed with its symmetry kept. On a coarser k-mesh that both codes took, VASP's gap with the supercell's PAW files differs from our DFT code's in HSE06 by +0.011 eV (+0.5%), and in DD-RSH-CAM by +0.055 eV (+2.5%). The conduction-band bottom is set by our DFT code's gap, so depths below it from VASP's cells would change by as much against VASP's own.", "DD-RSH-CAM's share of exact exchange comes from the electronic permittivity in r²SCAN, and wasn't made self-consistent. Fitted to the screening in the random-phase approximation on r²SCAN's bands, its inverse range is 1.19 Å⁻¹.", "The search can still miss a lower structure. In 91 settled defects of a random sample, twelve further random starting structures at each charge that they held lowered the least energy at some Fermi level by over 0.1 eV in 11, in r²SCAN's first supercell. The median of those falls was 0.4 eV (17% of the gap), and the largest 1.9 eV. Counting unstable charges too, 27 of 424 states fell by over 0.1 eV. This record's values include no such further random structures.", "To scale any error here, 0.1 eV is 4.8% of this crystal's gap in HSE06. The tests and other runs of ours that the methods' notes cite mostly used earlier builds of the programs."], "on r²SCAN": ["Aligned by the mean electrostatic potential, HSE06's valence-band top lies 0.24 eV below r²SCAN's, and its conduction-band bottom 0.05 eV above r²SCAN's, whose gap is 1.81 eV with the supercell's settings. Unless it is said below, a deep level stays put while those edges move, so its depth changes by that edge's shift.", "With r²SCAN, VASP also relaxed the states that are stable or nearly so in a larger supercell, of 128 atoms whose images lie 16.1 Å apart, and corrected them likewise. That changed their energies by −0.05 eV at +2, −0.01 eV at +1 and +0.04 eV at 0. The results include those changes, while the structures and the relaxation that follows a capture are the first cell's. Any other charge takes the change of the nearest one that was repeated. Counting from the valence-band top, the first cell alone gave (+2/+1) at 1.59 eV; (+1/0) at 1.78 eV.", "At a charge of +2, it has 4 Al at 2.81 to 2.84 Å, where As had 4 Al at 2.46 Å. At a charge of +1, with one unpaired electron and 38% of the atoms' spin on one Al, it has 3 Al at 2.78 Å, where As had 4 Al at 2.46 Å (of which 1 Al is now 3.43 Å away), and one Al atom has moved 1.1 Å away from the defect's site. At a charge of 0, it has 3 Al at 2.77 Å, where As had 4 Al at 2.46 Å (of which 1 Al is now 3.74 Å away), and one Al atom has moved 1.4 Å away from the defect's site.", "At a charge of +1 the defect can capture a hole from the valence-band top, which frees 1.64 eV. The atoms then move, by 4.0 amu^½ Å in mass-weighted distance, and give 0.57 eV to phonons, so the emission peaks at 1.07 eV. By the forces that set off that motion, the phonons' mean energy is 25 meV, and so the Huang–Rhys factor is 23. That makes the band 0.28 eV wide at half its height in the cold, and 0.42 eV at 300 K. The two states' parabolas cross 0.50 eV up, which is the classical barrier to capture without light. Any error in HSE06's gap passes into these energies. Stiff modes rule the phonons' mean energy, so the Huang–Rhys factor is a lower bound. In our tests of an earlier version of this method in GaN, emission peaks were 0.15 to 0.9 eV too low, or 4 to 26% of its gap.", "I₂ is taken as no richer than at 1000 K and 1 bar, and all else is at 0 K. With the Fermi level less than 0.17 eV above the valence-band top its energy is below zero, so it would form until it had pushed the Fermi level back.", "The supercell's shape and volume were held, and the strain around this I reaches its images, so the formation energies may be too high or too low.", "The charge +1 is stable by only 0.09 eV, which is within this method's error, so it may not be stable at all.", "The chemical potentials rest on energies at 0 K in r²SCAN, by our DFT code, of the elements, the host and any competing phases, each relaxed within its symmetry and searched for lower magnetic states in small cells. Those phases were picked from lists of known and predicted crystals by earlier calculations and learned potentials' estimates, so one may have been missed. Unmeasured cells that seem to be only the host with a little of the guest weren't counted."], "on HSE06": ["Our DFT code then relaxed the perfect cell and three of the defect's structures in HSE06, on the same lattice. The perfect cell's atoms hardly moved. The valence-band top is the perfect cell's highest level, moved by HSE06's step from its k-point to the true top, and the gap of 2.1 eV is HSE06's by our DFT code.", "At each structure's end our DFT code searched for a lower electronic state, with the net spin free. The atoms were held in that search, so it can miss a state that is lower only once they have moved. For the states that count it found none more than 0.03 eV lower.", "With r²SCAN, VASP also relaxed the states that are stable or nearly so in a larger supercell, of 128 atoms whose images lie 16.1 Å apart, and corrected them likewise. That changed their energies by −0.05 eV at +2, −0.01 eV at +1 and +0.04 eV at 0. HSE06 wasn't run in that cell, and its energies at those charges are given the same changes. Any other charge takes the change of the nearest one that was repeated.", "As the Fermi level rises through the gap, the defect's charge goes from +2 to +1, then 0. (+2/+1) lies 1.70 eV above the valence-band top and 0.39 eV below the conduction-band bottom. (+1/0) lies 1.79 eV above the valence-band top and 0.30 eV below the conduction-band bottom. No negative state was found to be stable in the gap.", "Counting from the valence-band top, the study from r²SCAN's energies, in the same gap, has (+2/+1) at 1.64 eV; (+1/0) at 1.82 eV.", "At a charge of +2, it has 4 Al at 2.82 to 2.85 Å, where As had 4 Al at 2.46 Å. At a charge of +1, with one unpaired electron, it has 4 Al at 2.77 to 3.38 Å, where As had 4 Al at 2.46 Å, and one Al atom has moved 1.1 Å away from the defect's site. At a charge of 0, it has 3 Al at 2.78 Å, where As had 4 Al at 2.46 Å (of which 1 Al is now 3.68 Å away), and one Al atom has moved 1.3 Å away from the defect's site.", "The defect's own relaxation in HSE06 gained 0.00 eV at +2, 0.01 eV at +1 and 0.01 eV at 0.", "At a charge of +1 the defect can capture a hole from the valence-band top, which frees 1.70 eV. The atoms then move, by 4.0 amu^½ Å in mass-weighted distance, and give 0.56 eV to phonons, so the emission peaks at 1.14 eV. By the forces that set off that motion, the phonons' mean energy is 25 meV, and so the Huang–Rhys factor is 23. That makes the band 0.28 eV wide at half its height in the cold, and 0.41 eV at 300 K. The two states' parabolas cross 0.58 eV up, which is the classical barrier to capture without light. Any error in HSE06's gap passes into these energies. Stiff modes rule the phonons' mean energy, so the Huang–Rhys factor is a lower bound. This hybrid's light, as it's calculated here, wasn't checked against measurement.", "The charge +1 is stable by only 0.05 eV, which is within this method's error, so it may not be stable at all."], "on DD-RSH-CAM": ["Our DFT code then relaxed the perfect cell and three of the defect's structures in DD-RSH-CAM, on the same lattice. The perfect cell's atoms hardly moved. The valence-band top is the perfect cell's highest level, moved by DD-RSH-CAM's step from its k-point to the true top, and the gap of 2.2 eV is DD-RSH-CAM's by our DFT code. DD-RSH-CAM's share of exact exchange falls from 100% at short range to 12% at long range, which is the inverse of the crystal's electronic permittivity, and is half way between at 0.4 Å.", "At each structure's end our DFT code searched for a lower electronic state, with the net spin free. The atoms were held in that search, so it can miss a state that is lower only once they have moved. For the states that count it found none more than 0.03 eV lower.", "With r²SCAN, VASP also relaxed the states that are stable or nearly so in a larger supercell, of 128 atoms whose images lie 16.1 Å apart, and corrected them likewise. That changed their energies by −0.05 eV at +2, −0.01 eV at +1 and +0.04 eV at 0. DD-RSH-CAM wasn't run in that cell, and its energies at those charges are given the same changes. Any other charge takes the change of the nearest one that was repeated.", "As the Fermi level rises through the gap, the defect's charge goes from +2 to +1, then 0. (+2/+1) lies 1.77 eV above the valence-band top and 0.47 eV below the conduction-band bottom. (+1/0) lies 1.85 eV above the valence-band top and 0.38 eV below the conduction-band bottom. No negative state was found to be stable in the gap.", "Counting from the valence-band top, the study from r²SCAN's energies, in HSE06's gap of 2.1 eV, has (+2/+1) at 1.64 eV; (+1/0) at 1.82 eV. That puts (+2/+1) 0.45 eV and (+1/0) 0.27 eV below HSE06's conduction-band bottom.", "At a charge of +2, it has 4 Al at 2.81 to 2.84 Å, where As had 4 Al at 2.46 Å. At a charge of +1, with one unpaired electron, it has 4 Al at 2.77 to 3.37 Å, where As had 4 Al at 2.46 Å, and one Al atom has moved 1.1 Å away from the defect's site. At a charge of 0, it has 3 Al at 2.77 Å, where As had 4 Al at 2.46 Å (of which 1 Al is now 3.67 Å away), and one Al atom has moved 1.3 Å away from the defect's site.", "The defect's own relaxation in DD-RSH-CAM gained 0.00 eV at +2, 0.01 eV at +1 and 0.01 eV at 0.", "At a charge of +1 the defect can capture a hole from the valence-band top, which frees 1.77 eV. The atoms then move, by 4.0 amu^½ Å in mass-weighted distance, and give 0.55 eV to phonons, so the emission peaks at 1.22 eV. By the forces that set off that motion, the phonons' mean energy is 24 meV, and so the Huang–Rhys factor is 23. That makes the band 0.27 eV wide at half its height in the cold, and 0.41 eV at 300 K. The two states' parabolas cross 0.68 eV up, which is the classical barrier to capture without light. Any error in DD-RSH-CAM's gap passes into these energies. Stiff modes rule the phonons' mean energy, so the Huang–Rhys factor is a lower bound. This hybrid's light, as it's calculated here, wasn't checked against measurement.", "The charge +1 is stable by only 0.04 eV, which is within this method's error, so it may not be stable at all."]}, "run_times": ["HSE06 single point, with a search for lower states, in our DFT code, 2 runs (54 atoms): 81 to 133 s each on 8 vCPUs (AMD EPYC, Intel Xeon).", "HSE06 relaxation, with a search for lower states, in our DFT code, 4 runs (54 atoms): 56 to 381 s each on 8 vCPUs (AMD EPYC).", "HSE06 band edges of the host in our DFT code (2 atoms): 4 s on 16 vCPUs (AMD EPYC).", "DD-RSH-CAM single point, with a search for lower states, in our DFT code, 2 runs (54 atoms): 60 to 137 s each on 8 vCPUs (AMD EPYC).", "DD-RSH-CAM relaxation, with a search for lower states, in our DFT code, 4 runs (54 atoms): 70 to 399 s each on 8 vCPUs (AMD EPYC).", "DD-RSH-CAM band edges of the host in our DFT code (2 atoms): 8 s on 16 vCPUs (AMD EPYC).", "HSE06 single point of a reference in our DFT code, 2 runs (2 to 4 atoms): 17 to 28 s each on 8 vCPUs (AMD EPYC).", "r²SCAN single point, with a search for lower states, in our DFT code, 4 runs (54 atoms): 31 to 64 s each on 8 vCPUs (AMD EPYC, Intel Xeon).", "r²SCAN single point of a reference in our DFT code, 2 runs (2 to 4 atoms): 3 to 5 s each on 8 vCPUs (AMD EPYC).", "G₀W₀ of the host in our DFT code (2 atoms): 13 s on 16 vCPUs (Intel Xeon).", "G₀W₀ of a doped supercell in our DFT code, 2 runs (54 atoms): 50 to 52 s each on 16 vCPUs (AMD EPYC)."]}